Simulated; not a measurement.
{"series": "A free film of HfO2 with faces that come from the fluorite cube's {111}, 5 layers of cations thick, at its crystal's own lattice, bare", "what_changes": "the phase and its face", "about": "These values are gathered from the members' own records, and the series may have further members that aren't given here. A pair of members is compared in the methods that have both. The methods disagree on it if two put it in opposite orders, each by more than any stated margin, and it's otherwise too close to tell if one is within that margin. Signs are counted likewise. A percentage is null where the mean size is within the margin. Agreement between methods doesn't show that they're right.", "quantities": [{"quantity": "the mean surface energy of its two faces, in J/m²", "methods_and_checks": ["Single points, in VASP unless another code is named, on r²SCAN+rVV10 structures that the learned potential PET-MAD searched, at 0 K with static nuclei. One-shot HSE06 is HSE06's energy and levels on r²SCAN+rVV10's orbitals, without self-consistency. r²SCAN+rVV10's bare surface energies, as means over Wulff shapes, against 17 measured on oxides, nearly all by calorimetry on powders: 28% off on average (our mark is 25%), and 7 are too large in size; the changes between them are 79% off (mark 50%), and 37 of 49 go the right way. This missed our marks. The measurements disagree too: monoclinic ZrO2 has 3.45 J/m² by its heat of solution (Radha et al., 2009), and 1.93 by that of adsorbing water (Drazin and Castro, 2015). r²SCAN+rVV10's shifts of the outer atoms, against 18 from diffraction on TiO2, Al2O3, MgO and ZnO: 64% off on average (our mark is 40%), and 12 are too large in size; 16 of 18 have the right sign. This missed our marks. A search with twice the effort, from another seed, found a lower form, by over 0.02 J/m², in 0 of 40 bare films that keep their phase. The largest gain was 0.00 J/m², or 0% of their mean surface energy. The records give the forms so found, but a film with no such start may have missed as much."], "members": [{"member": "antipolar orthorhombic (Pbca), (211)", "r²SCAN+rVV10": 1.639, "r²SCAN": 1.377, "PBEsol": 1.298, "LDA": 1.548, "one-shot HSE06": 1.238}, {"member": "cubic (Fm-3m), (111)", "note": "It keeps its phase only while its symmetry is held.", "r²SCAN+rVV10": 1.345, "r²SCAN": 1.089, "PBEsol": 1.042, "LDA": 1.3, "one-shot HSE06": 0.981}, {"member": "cubic P-43m (the rhombohedral R3m phase before any strain), (111)", "note": "It keeps its phase only while its symmetry is held. Its cut leaves two unlike faces.", "r²SCAN+rVV10": 1.484, "r²SCAN": 1.236, "PBEsol": 1.176, "LDA": 1.423, "one-shot HSE06": 1.124}, {"member": "monoclinic (P2₁/c), (-111)", "r²SCAN+rVV10": 1.505, "r²SCAN": 1.263, "PBEsol": 1.178, "LDA": 1.396, "one-shot HSE06": 1.13}, {"member": "monoclinic (P2₁/c), (111)", "r²SCAN+rVV10": 1.73, "r²SCAN": 1.487, "PBEsol": 1.401, "LDA": 1.644, "one-shot HSE06": 1.351}, {"member": "non-polar orthorhombic (Pbcn), (111)", "note": "A film that we count as having left this phase is 0.27 J/m² lower in r²SCAN+rVV10. Any faces with which it leaves its phase are passed over, so its faces needn't be those that it has at other thicknesses.", "r²SCAN+rVV10": 1.707, "r²SCAN": 1.488, "PBEsol": 1.371, "LDA": 1.572, "one-shot HSE06": 1.355}, {"member": "polar orthorhombic (Pca2₁), (111)", "note": "Its faces have over 11 μC/cm² of uncancelled charge."}, {"member": "polar orthorhombic (Pmn2₁), (011)", "note": "It has left its phase, as it was cut, and its middle fits the monoclinic (P2₁/c) crystal."}, {"member": "polar orthorhombic (Pmn2₁), (110)", "r²SCAN+rVV10": 1.659, "r²SCAN": 1.413, "PBEsol": 1.336, "LDA": 1.579, "one-shot HSE06": 1.291}, {"member": "rhombohedral (R3), (111)", "note": "It has left its phase, as it was cut, and its middle fits the polar orthorhombic (Pca2₁) crystal."}, {"member": "tetragonal (P4₂/nmc), (101)", "note": "A film that we count as having left this phase is 0.09 J/m² lower in r²SCAN+rVV10.", "r²SCAN+rVV10": 1.557, "r²SCAN": 1.316, "PBEsol": 1.242, "LDA": 1.477, "one-shot HSE06": 1.203}], "agreement": {"margin": 0.02, "all methods": {"on_each_member's_sign": {"agree": 8, "disagree": 0}, "on_each_pair's_order": {"agree": 24, "disagree": 1, "too_close_to_tell": 3}}, "r²SCAN against r²SCAN+rVV10": {"on_each_member's_sign": {"agree": 8, "disagree": 0}, "on_each_pair's_order": {"agree": 26, "disagree": 0, "too_close_to_tell": 2}, "mean_difference": -0.245, "mean_absolute_difference_as_percent_of_the_mean_size": 15.5, "mean_absolute_difference_in_changes_between_members_as_percent_of_their_mean_size": 9.1}, "PBEsol against r²SCAN+rVV10": {"on_each_member's_sign": {"agree": 8, "disagree": 0}, "on_each_pair's_order": {"agree": 26, "disagree": 0, "too_close_to_tell": 2}, "mean_difference": -0.323, "mean_absolute_difference_as_percent_of_the_mean_size": 20.4, "mean_absolute_difference_in_changes_between_members_as_percent_of_their_mean_size": 10.4}, "LDA against r²SCAN+rVV10": {"on_each_member's_sign": {"agree": 8, "disagree": 0}, "on_each_pair's_order": {"agree": 25, "disagree": 1, "too_close_to_tell": 2}, "mean_difference": -0.0859, "mean_absolute_difference_as_percent_of_the_mean_size": 5.4, "mean_absolute_difference_in_changes_between_members_as_percent_of_their_mean_size": 20.9}, "one-shot HSE06 against r²SCAN+rVV10": {"on_each_member's_sign": {"agree": 8, "disagree": 0}, "on_each_pair's_order": {"agree": 25, "disagree": 0, "too_close_to_tell": 3}, "mean_difference": -0.369, "mean_absolute_difference_as_percent_of_the_mean_size": 23.4, "mean_absolute_difference_in_changes_between_members_as_percent_of_their_mean_size": 11.9}}}, {"quantity": "the film's energy over the compound's usual crystal, in meV per cation", "methods_and_checks": ["Single points, in VASP unless another code is named, on r²SCAN+rVV10 structures that the learned potential PET-MAD searched, at 0 K with static nuclei. One-shot HSE06 is HSE06's energy and levels on r²SCAN+rVV10's orbitals, without self-consistency. r²SCAN+rVV10's bare surface energies, as means over Wulff shapes, against 17 measured on oxides, nearly all by calorimetry on powders: 28% off on average (our mark is 25%), and 7 are too large in size; the changes between them are 79% off (mark 50%), and 37 of 49 go the right way. This missed our marks. The measurements disagree too: monoclinic ZrO2 has 3.45 J/m² by its heat of solution (Radha et al., 2009), and 1.93 by that of adsorbing water (Drazin and Castro, 2015). r²SCAN+rVV10's shifts of the outer atoms, against 18 from diffraction on TiO2, Al2O3, MgO and ZnO: 64% off on average (our mark is 40%), and 12 are too large in size; 16 of 18 have the right sign. This missed our marks. A search with twice the effort, from another seed, found a lower form, by over 0.02 J/m², in 0 of 40 bare films that keep their phase. The largest gain was 0.00 J/m², or 0% of their mean surface energy. The records give the forms so found, but a film with no such start may have missed as much."], "members": [{"member": "antipolar orthorhombic (Pbca), (211)", "r²SCAN+rVV10": 481.6, "r²SCAN": 428.4, "PBEsol": 404.7, "LDA": 461.1, "one-shot HSE06": 402.7}, {"member": "cubic (Fm-3m), (111)", "note": "It keeps its phase only while its symmetry is held.", "r²SCAN+rVV10": 572.4, "r²SCAN": 532.2, "PBEsol": 489.6, "LDA": 522.9, "one-shot HSE06": 507.4}, {"member": "cubic P-43m (the rhombohedral R3m phase before any strain), (111)", "note": "It keeps its phase only while its symmetry is held. Its cut leaves two unlike faces.", "r²SCAN+rVV10": 563.3, "r²SCAN": 518.9, "PBEsol": 481.8, "LDA": 522.0, "one-shot HSE06": 496.3}, {"member": "monoclinic (P2₁/c), (-111)", "r²SCAN+rVV10": 409.1, "r²SCAN": 343.3, "PBEsol": 320.4, "LDA": 379.7, "one-shot HSE06": 307.3}, {"member": "monoclinic (P2₁/c), (111)", "r²SCAN+rVV10": 524.6, "r²SCAN": 451.0, "PBEsol": 425.0, "LDA": 498.6, "one-shot HSE06": 409.7}, {"member": "non-polar orthorhombic (Pbcn), (111)", "note": "A film that we count as having left this phase is 0.27 J/m² lower in r²SCAN+rVV10. Any faces with which it leaves its phase are passed over, so its faces needn't be those that it has at other thicknesses.", "r²SCAN+rVV10": 632.9, "r²SCAN": 539.5, "PBEsol": 544.9, "LDA": 656.9, "one-shot HSE06": 472.4}, {"member": "polar orthorhombic (Pca2₁), (111)", "note": "Its faces have over 11 μC/cm² of uncancelled charge.", "r²SCAN+rVV10": 539.1, "r²SCAN": 482.7, "PBEsol": 458.7, "LDA": 516.4, "one-shot HSE06": 452.2}, {"member": "polar orthorhombic (Pmn2₁), (011)", "note": "It has left its phase, as it was cut, and its middle fits the monoclinic (P2₁/c) crystal.", "r²SCAN+rVV10": 438.6, "r²SCAN": 372.7, "PBEsol": 350.7, "LDA": 409.1, "one-shot HSE06": 334.6}, {"member": "polar orthorhombic (Pmn2₁), (110)", "r²SCAN+rVV10": 593.0, "r²SCAN": 536.4, "PBEsol": 504.2, "LDA": 560.7, "one-shot HSE06": 512.1}, {"member": "rhombohedral (R3), (111)", "note": "It has left its phase, as it was cut, and its middle fits the polar orthorhombic (Pca2₁) crystal.", "r²SCAN+rVV10": 534.8, "r²SCAN": 482.3, "PBEsol": 455.2, "LDA": 501.5, "one-shot HSE06": 451.2}, {"member": "tetragonal (P4₂/nmc), (101)", "note": "A film that we count as having left this phase is 0.09 J/m² lower in r²SCAN+rVV10.", "r²SCAN+rVV10": 562.2, "r²SCAN": 514.6, "PBEsol": 481.3, "LDA": 526.8, "one-shot HSE06": 491.0}], "agreement": {"margin": 3.0, "all methods": {"on_each_member's_sign": {"agree": 11, "disagree": 0}, "on_each_pair's_order": {"agree": 46, "disagree": 6, "too_close_to_tell": 3}}, "r²SCAN against r²SCAN+rVV10": {"on_each_member's_sign": {"agree": 11, "disagree": 0}, "on_each_pair's_order": {"agree": 53, "disagree": 0, "too_close_to_tell": 2}, "mean_difference": -59.1, "mean_absolute_difference_as_percent_of_the_mean_size": 11.1, "mean_absolute_difference_in_changes_between_members_as_percent_of_their_mean_size": 22.1}, "PBEsol against r²SCAN+rVV10": {"on_each_member's_sign": {"agree": 11, "disagree": 0}, "on_each_pair's_order": {"agree": 54, "disagree": 0, "too_close_to_tell": 1}, "mean_difference": -85.0, "mean_absolute_difference_as_percent_of_the_mean_size": 16.0, "mean_absolute_difference_in_changes_between_members_as_percent_of_their_mean_size": 9.3}, "LDA against r²SCAN+rVV10": {"on_each_member's_sign": {"agree": 11, "disagree": 0}, "on_each_pair's_order": {"agree": 51, "disagree": 1, "too_close_to_tell": 3}, "mean_difference": -26.9, "mean_absolute_difference_as_percent_of_the_mean_size": 5.9, "mean_absolute_difference_in_changes_between_members_as_percent_of_their_mean_size": 24.0}, "one-shot HSE06 against r²SCAN+rVV10": {"on_each_member's_sign": {"agree": 11, "disagree": 0}, "on_each_pair's_order": {"agree": 49, "disagree": 4, "too_close_to_tell": 2}, "mean_difference": -92.2, "mean_absolute_difference_as_percent_of_the_mean_size": 17.3, "mean_absolute_difference_in_changes_between_members_as_percent_of_their_mean_size": 38.8}}}, {"quantity": "the film's gap, in eV", "methods_and_checks": ["Single points, in VASP unless another code is named, on r²SCAN+rVV10 structures that the learned potential PET-MAD searched, at 0 K with static nuclei. One-shot HSE06 is HSE06's energy and levels on r²SCAN+rVV10's orbitals, without self-consistency. The crystals' ionisation energies in HSE06, one-shot or self-consistent, against 9 from photoemission on oxides and GaN: 7% off on average (our mark is 10%), and 3 are too large in size; the changes between them are 71% off (mark 50%), and 24 of 27 go the right way. This missed our marks. A search with twice the effort, from another seed, found a lower form, by over 0.02 J/m², in 0 of 40 bare films that keep their phase. The largest gain was 0.00 J/m², or 0% of their mean surface energy. The records give the forms so found, but a film with no such start may have missed as much. One-shot gaps are wider than self-consistent ones by 10% in TiO2, 32% in CeO2, and within 5% of them in our other compounds that had both."], "members": [{"member": "antipolar orthorhombic (Pbca), (211)", "r²SCAN+rVV10": 4.32, "one-shot HSE06": 5.55}, {"member": "cubic (Fm-3m), (111)", "note": "It keeps its phase only while its symmetry is held.", "r²SCAN+rVV10": 4.49, "one-shot HSE06": 5.67}, {"member": "cubic P-43m (the rhombohedral R3m phase before any strain), (111)", "note": "It keeps its phase only while its symmetry is held. Its cut leaves two unlike faces.", "r²SCAN+rVV10": 4.43, "one-shot HSE06": 5.68}, {"member": "monoclinic (P2₁/c), (-111)", "r²SCAN+rVV10": 4.22, "one-shot HSE06": 5.44}, {"member": "monoclinic (P2₁/c), (111)", "r²SCAN+rVV10": 4.54, "one-shot HSE06": 5.76}, {"member": "non-polar orthorhombic (Pbcn), (111)", "note": "A film that we count as having left this phase is 0.27 J/m² lower in r²SCAN+rVV10. Any faces with which it leaves its phase are passed over, so its faces needn't be those that it has at other thicknesses.", "r²SCAN+rVV10": 4.56, "one-shot HSE06": 5.73}, {"member": "polar orthorhombic (Pca2₁), (111)", "note": "Its faces have over 11 μC/cm² of uncancelled charge.", "r²SCAN+rVV10": 2.82, "one-shot HSE06": 3.99}, {"member": "polar orthorhombic (Pmn2₁), (011)", "note": "It has left its phase, as it was cut, and its middle fits the monoclinic (P2₁/c) crystal.", "r²SCAN+rVV10": 4.25, "one-shot HSE06": 5.47}, {"member": "polar orthorhombic (Pmn2₁), (110)", "r²SCAN+rVV10": 4.04, "one-shot HSE06": 5.27}, {"member": "rhombohedral (R3), (111)", "note": "It has left its phase, as it was cut, and its middle fits the polar orthorhombic (Pca2₁) crystal.", "r²SCAN+rVV10": 2.89, "one-shot HSE06": 4.06}, {"member": "tetragonal (P4₂/nmc), (101)", "note": "A film that we count as having left this phase is 0.09 J/m² lower in r²SCAN+rVV10.", "r²SCAN+rVV10": 4.77, "one-shot HSE06": 6.0}], "agreement": {"margin": 0.05, "one-shot HSE06 against r²SCAN+rVV10": {"on_each_member's_sign": {"agree": 11, "disagree": 0}, "on_each_pair's_order": {"agree": 50, "disagree": 0, "too_close_to_tell": 5}, "mean_difference": 1.21, "mean_absolute_difference_as_percent_of_the_mean_size": 29.3, "mean_absolute_difference_in_changes_between_members_as_percent_of_their_mean_size": 4.9}}}, {"quantity": "the crystal's ionisation energy through the film's faces, as their mean, in eV", "methods_and_checks": ["Single points, in VASP unless another code is named, on r²SCAN+rVV10 structures that the learned potential PET-MAD searched, at 0 K with static nuclei. One-shot HSE06 is HSE06's energy and levels on r²SCAN+rVV10's orbitals, without self-consistency. The crystals' ionisation energies in HSE06, one-shot or self-consistent, against 9 from photoemission on oxides and GaN: 7% off on average (our mark is 10%), and 3 are too large in size; the changes between them are 71% off (mark 50%), and 24 of 27 go the right way. This missed our marks. A search with twice the effort, from another seed, found a lower form, by over 0.02 J/m², in 0 of 40 bare films that keep their phase. The largest gain was 0.00 J/m², or 0% of their mean surface energy. The records give the forms so found, but a film with no such start may have missed as much. One-shot gaps are wider than self-consistent ones by 10% in TiO2, 32% in CeO2, and within 5% of them in our other compounds that had both."], "members": [{"member": "antipolar orthorhombic (Pbca), (211)", "r²SCAN+rVV10": 7.6, "one-shot HSE06": 8.36}, {"member": "cubic (Fm-3m), (111)", "note": "It keeps its phase only while its symmetry is held.", "r²SCAN+rVV10": 7.2, "one-shot HSE06": 7.9}, {"member": "cubic P-43m (the rhombohedral R3m phase before any strain), (111)", "note": "It keeps its phase only while its symmetry is held. Its cut leaves two unlike faces.", "r²SCAN+rVV10": 7.71, "one-shot HSE06": 8.41}, {"member": "monoclinic (P2₁/c), (-111)", "r²SCAN+rVV10": 7.28, "one-shot HSE06": 8.02}, {"member": "monoclinic (P2₁/c), (111)", "r²SCAN+rVV10": 7.36, "one-shot HSE06": 8.1}, {"member": "non-polar orthorhombic (Pbcn), (111)", "note": "A film that we count as having left this phase is 0.27 J/m² lower in r²SCAN+rVV10. Any faces with which it leaves its phase are passed over, so its faces needn't be those that it has at other thicknesses.", "r²SCAN+rVV10": 7.87, "one-shot HSE06": 8.6}, {"member": "polar orthorhombic (Pca2₁), (111)", "note": "Its faces have over 11 μC/cm² of uncancelled charge."}, {"member": "polar orthorhombic (Pmn2₁), (011)", "note": "It has left its phase, as it was cut, and its middle fits the monoclinic (P2₁/c) crystal."}, {"member": "polar orthorhombic (Pmn2₁), (110)", "r²SCAN+rVV10": 7.18, "one-shot HSE06": 7.94}, {"member": "rhombohedral (R3), (111)", "note": "It has left its phase, as it was cut, and its middle fits the polar orthorhombic (Pca2₁) crystal."}, {"member": "tetragonal (P4₂/nmc), (101)", "note": "A film that we count as having left this phase is 0.09 J/m² lower in r²SCAN+rVV10.", "r²SCAN+rVV10": 7.68, "one-shot HSE06": 8.38}], "agreement": {"margin": 0.05, "one-shot HSE06 against r²SCAN+rVV10": {"on_each_member's_sign": {"agree": 8, "disagree": 0}, "on_each_pair's_order": {"agree": 24, "disagree": 0, "too_close_to_tell": 4}, "mean_difference": 0.729, "mean_absolute_difference_as_percent_of_the_mean_size": 9.7, "mean_absolute_difference_in_changes_between_members_as_percent_of_their_mean_size": 9.6}}}, {"quantity": "the mean surface stress, in N/m", "methods_and_checks": ["Single points, in VASP unless another code is named, on r²SCAN+rVV10 structures that the learned potential PET-MAD searched, at 0 K with static nuclei. One-shot HSE06 is HSE06's energy and levels on r²SCAN+rVV10's orbitals, without self-consistency. It hasn't been checked against measurements. A search with twice the effort, from another seed, found a lower form, by over 0.02 J/m², in 0 of 40 bare films that keep their phase. The largest gain was 0.00 J/m², or 0% of their mean surface energy. The records give the forms so found, but a film with no such start may have missed as much."], "members": [{"member": "antipolar orthorhombic (Pbca), (211)", "r²SCAN+rVV10": 4.0}, {"member": "cubic (Fm-3m), (111)", "note": "It keeps its phase only while its symmetry is held.", "r²SCAN+rVV10": 6.2}, {"member": "cubic P-43m (the rhombohedral R3m phase before any strain), (111)", "note": "It keeps its phase only while its symmetry is held. Its cut leaves two unlike faces.", "r²SCAN+rVV10": 5.98}, {"member": "monoclinic (P2₁/c), (-111)", "r²SCAN+rVV10": 3.19}, {"member": "monoclinic (P2₁/c), (111)", "r²SCAN+rVV10": 3.48}, {"member": "non-polar orthorhombic (Pbcn), (111)", "note": "A film that we count as having left this phase is 0.27 J/m² lower in r²SCAN+rVV10. Any faces with which it leaves its phase are passed over, so its faces needn't be those that it has at other thicknesses.", "r²SCAN+rVV10": 1.66}, {"member": "polar orthorhombic (Pca2₁), (111)", "note": "Its faces have over 11 μC/cm² of uncancelled charge."}, {"member": "polar orthorhombic (Pmn2₁), (011)", "note": "It has left its phase, as it was cut, and its middle fits the monoclinic (P2₁/c) crystal."}, {"member": "polar orthorhombic (Pmn2₁), (110)", "r²SCAN+rVV10": 4.77}, {"member": "rhombohedral (R3), (111)", "note": "It has left its phase, as it was cut, and its middle fits the polar orthorhombic (Pca2₁) crystal."}, {"member": "tetragonal (P4₂/nmc), (101)", "note": "A film that we count as having left this phase is 0.09 J/m² lower in r²SCAN+rVV10.", "r²SCAN+rVV10": 5.72}]}, {"quantity": "the vacuum's level beside the polarisation's negative face, over that beside its positive one, in eV", "methods_and_checks": ["Single points, in VASP unless another code is named, on r²SCAN+rVV10 structures that the learned potential PET-MAD searched, at 0 K with static nuclei. One-shot HSE06 is HSE06's energy and levels on r²SCAN+rVV10's orbitals, without self-consistency. It hasn't been checked against measurements. A search with twice the effort, from another seed, found a lower form, by over 0.02 J/m², in 0 of 40 bare films that keep their phase. The largest gain was 0.00 J/m², or 0% of their mean surface energy. The records give the forms so found, but a film with no such start may have missed as much."], "members": [{"member": "polar orthorhombic (Pca2₁), (111)", "note": "Its faces have over 11 μC/cm² of uncancelled charge.", "r²SCAN+rVV10": 2.23, "r²SCAN": 2.24, "PBEsol": 2.02, "LDA": 2.02}, {"member": "polar orthorhombic (Pmn2₁), (011)", "note": "It has left its phase, as it was cut, and its middle fits the monoclinic (P2₁/c) crystal.", "r²SCAN+rVV10": 0.0, "r²SCAN": 0.0, "PBEsol": 0.0, "LDA": 0.0}, {"member": "rhombohedral (R3), (111)", "note": "It has left its phase, as it was cut, and its middle fits the polar orthorhombic (Pca2₁) crystal.", "r²SCAN+rVV10": 2.26, "r²SCAN": 2.27, "PBEsol": 2.05, "LDA": 2.05}], "agreement": {"margin": 0.05, "all methods": {"on_each_member's_sign": {"agree": 2, "disagree": 0, "too_close_to_tell": 1}, "on_each_pair's_order": {"agree": 2, "disagree": 0, "too_close_to_tell": 1}}, "r²SCAN against r²SCAN+rVV10": {"on_each_member's_sign": {"agree": 2, "disagree": 0, "too_close_to_tell": 1}, "on_each_pair's_order": {"agree": 2, "disagree": 0, "too_close_to_tell": 1}, "mean_difference": 0.00667, "mean_absolute_difference_as_percent_of_the_mean_size": 0.4, "mean_absolute_difference_in_changes_between_members_as_percent_of_their_mean_size": 0.4}, "PBEsol against r²SCAN+rVV10": {"on_each_member's_sign": {"agree": 2, "disagree": 0, "too_close_to_tell": 1}, "on_each_pair's_order": {"agree": 2, "disagree": 0, "too_close_to_tell": 1}, "mean_difference": -0.14, "mean_absolute_difference_as_percent_of_the_mean_size": 9.4, "mean_absolute_difference_in_changes_between_members_as_percent_of_their_mean_size": 9.3}, "LDA against r²SCAN+rVV10": {"on_each_member's_sign": {"agree": 2, "disagree": 0, "too_close_to_tell": 1}, "on_each_pair's_order": {"agree": 2, "disagree": 0, "too_close_to_tell": 1}, "mean_difference": -0.14, "mean_absolute_difference_as_percent_of_the_mean_size": 9.4, "mean_absolute_difference_in_changes_between_members_as_percent_of_their_mean_size": 9.3}}}, {"quantity": "the polar shift in the film's middle, as a percentage of the crystal's", "methods_and_checks": ["Single points, in VASP unless another code is named, on r²SCAN+rVV10 structures that the learned potential PET-MAD searched, at 0 K with static nuclei. One-shot HSE06 is HSE06's energy and levels on r²SCAN+rVV10's orbitals, without self-consistency. It hasn't been checked against measurements. A search with twice the effort, from another seed, found a lower form, by over 0.02 J/m², in 0 of 40 bare films that keep their phase. The largest gain was 0.00 J/m², or 0% of their mean surface energy. The records give the forms so found, but a film with no such start may have missed as much."], "members": [{"member": "polar orthorhombic (Pca2₁), (111)", "note": "Its faces have over 11 μC/cm² of uncancelled charge.", "r²SCAN+rVV10": 75.0}, {"member": "polar orthorhombic (Pmn2₁), (011)", "note": "It has left its phase, as it was cut, and its middle fits the monoclinic (P2₁/c) crystal."}, {"member": "polar orthorhombic (Pmn2₁), (110)", "r²SCAN+rVV10": 101.0}, {"member": "rhombohedral (R3), (111)", "note": "It has left its phase, as it was cut, and its middle fits the polar orthorhombic (Pca2₁) crystal."}]}]}